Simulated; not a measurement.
{"title": "Diffusion of Rh through Ta, as an interstitial", "series": ["Guests in Ta, between the sites", "Rh in elemental metals, between the sites"], "method": "Plane-wave PAW DFT in our DFT code, in a neutral periodic cell of the ideal crystal, of fixed size, at 0 K, with no zero-point energy or spin–orbit coupling. The learned potential PET-OMat-S 1.0 proposed starting structures, and gives none of the values. r²SCAN relaxed them with quicker settings: a 2×2×2 k-mesh, a smearing of 0.2 eV, coarser grids, larger cores for a host's late metals, and plane waves that fade out around 390 eV. r²SCAN's energies are single points at those structures, on a 5×5×5 mesh (interpolated from a coarser one) with that cutoff at 450 eV and a search for lower electronic and magnetic states, and are extrapolated from a smearing of 0.1 eV to none. PBEsol, RPBE and optB86b-vdW gave single points on the coarse mesh, with spin only where r²SCAN has moments and with those structures stretched to each one's own lattice, and take r²SCAN's correction for the mesh. Tantalum has 13 valence electrons.", "search": "The potential found 2 forms and tried 24 paths between them. r²SCAN then made 10 relaxations, screened the saddles that could matter by single points, and made 16 climbing-image elastic bands, from bent starts. No saddle's vibrations were calculated. The search lets the guest push out a host atom that stays near, but adds no other defect to the ideal crystal. This is diffusion through the perfect lattice, while in a real film grain boundaries are often much faster.", "definitions": "The migration barrier is the highest saddle of the lowest path found on which the guest can travel without end, over the defect's lowest form. The highest saddle over the guest's own element is the solution energy plus the barrier. The guest comes from face-centred cubic Rh. A relaxation volume is by how much the defect would swell a free crystal, and directions are on the conventional cell's three axes.", "known_errors": "Against measurements, the main method's activation energies, by the lower of both routes, were 24% off on average (0.28 eV, and at worst 56% too low, for Ni in Zr) for 5 fast diffusers in Ti and Zr. Differences between guests in one host were off by 0.26 eV, which is 26% of their mean size, and 6 of the 6 over 0.3 eV had the right sign. That misses our mark for the values. The barrier wasn't checked apart from the other terms. In tests, a final mesh 1.6 times as dense moved 9 barriers by 0.01 eV on average (0.4% of their size, and 0.03 eV at most), and 21 vacancies' formation energies by 0.03 eV on average (1.4% of their size, and 0.13 eV at most). Cells of twice the size moved 14 barriers by 0.09 eV on average (3.0% of their size, and 0.39 eV at most), and 12 vacancies' formation energies by 0.07 eV on average (2.3% of their size, and 0.29 eV at most). VASP in our DFT code's place moved 7 barriers by 0.01 eV on average (0.3% of their size, and 0.02 eV at most), and 4 vacancies' formation energies by 0.01 eV on average (0.3% of their size, and 0.02 eV at most). The search can miss a lower path or form. Of 53 routes that a test searched again, twice as hard and with other potentials, 4 ended with a saddle or a resting form over 0.1 eV lower, and 2 with one that much higher, by up to 23% of the barrier. ", "host": {"name": "Ta", "structure": "body-centred cubic", "space_group": "Im-3m (229)", "r²SCAN lattice constants, Å": [3.305, 3.305, 3.305], "r²SCAN bulk modulus, GPa": 201, "supercell": "108 sites, at least 14.02 Å from their images"}, "values": {"migration barrier, eV": {"r²SCAN": 0.05, "PBEsol": 0.07, "RPBE": 0.06, "optB86b-vdW": 0.07}, "solution energy, eV": {"r²SCAN": 2.6, "PBEsol": 3.08, "RPBE": 2.66, "optB86b-vdW": 2.96}, "highest saddle over the guest's own element, eV": {"r²SCAN": 2.66, "PBEsol": 3.15, "RPBE": 2.72, "optB86b-vdW": 3.03}, "highest saddle over the guest on a host's site, eV": {"r²SCAN": 4.1, "PBEsol": 4.43, "RPBE": 4.02, "optB86b-vdW": 4.31}, "directions": "That barrier is for travel along [0 1 0] or any equivalent.", "migration barrier in all three dimensions, eV": {"r²SCAN": 0.07, "PBEsol": 0.07, "RPBE": 0.06, "optB86b-vdW": 0.07}, "agreement": "r²SCAN, PBEsol, RPBE and optB86b-vdW put the migration barrier from 0.05 to 0.07 eV, a spread of 40% of r²SCAN's value."}, "rates": {"about": "Each is log₁₀ of a rate in s⁻¹, as ν exp(−E/kT) with that functional's energy. ν is 2.3 THz, the frequency in a sine-shaped well of the limiting hop's r²SCAN height, length and mass. That leaves out the entropy and the number of equivalent hops, which can add two or more decades, and an error of 0.1 eV is 0.75 decades at 400 °C. Where the barrier is under a few kT, this law doesn't hold.", "one interstitial's passages over the highest saddle": {"100 °C": {"r²SCAN": 11.6, "PBEsol": 11.4, "RPBE": 11.6, "optB86b-vdW": 11.4}, "400 °C": {"r²SCAN": 12.0, "PBEsol": 11.8, "RPBE": 11.9, "optB86b-vdW": 11.9}, "800 °C": {"r²SCAN": 12.1, "PBEsol": 12.0, "RPBE": 12.1, "optB86b-vdW": 12.0}}}, "the lowest form, in r²SCAN": {"form": "The guest lies off the sites, 1.32 Å from the nearest. Empty or shared site: Ta (1.3 Å from the guest). An atom of Ta lies off the sites, 2.3 Å from the guest.", "guest's nearest atoms' distances, Å": {"Ta": [2.3, 2.36, 2.52, 2.68, 2.69, 2.96, 2.98]}, "guest's Bader charge, e": -1.6, "guest's Bader volume, Å³": 19.2, "guest's moment, μB": 0.0, "relaxation volume, Å³": 22.6, "atoms around the guest (x y z from it, Å)": "Ta 1.56 0.57 -1.60; Ta -1.05 -1.84 1.03; Ta -0.85 2.22 0.84; Ta 0.86 0.28 2.52; Ta -2.52 0.29 -0.89; Ta 2.54 -1.34 0.72; Ta -0.73 -1.34 -2.56; Ta 2.52 1.91 0.75; Ta 0.89 -3.02 -0.91; Ta -0.76 1.92 -2.55; Ta -2.40 0.29 2.38"}, "the highest saddle, in r²SCAN": {"on a hop in which": "the guest moves 0.66 Å", "guest's nearest atoms' distances, Å": {"Ta": [2.33, 2.33, 2.59, 2.59, 2.81, 2.81]}, "guest's Bader charge, e": -1.64, "guest's Bader volume, Å³": 19.4, "guest's moment, μB": 0.0, "relaxation volume, Å³": 22.7, "atoms around the guest (x y z from it, Å)": "Ta -1.31 -0.85 -1.72; Ta 1.31 1.72 0.85; Ta 0.84 -2.38 0.56; Ta -0.84 -0.56 2.38; Ta 2.53 -0.52 -1.10; Ta -2.53 1.10 0.52; Ta -0.81 2.77 -1.11; Ta 0.81 1.11 -2.77; Ta 2.46 -0.54 2.16; Ta -2.46 -2.16 0.54"}, "path": {"about": "Energies here are r²SCAN's with the quicker settings, over form A, which is the lowest with the final ones. These hops can be repeated without end, and each round advances the guest by 1.65 Å along [0 1 0] on average.", "forms": {"A": {"energy, eV": 0.0, "form": "The guest lies off the sites, 1.32 Å from the nearest. Empty or shared site: Ta (1.3 Å from the guest). An atom of Ta lies off the sites, 2.3 Å from the guest."}}, "hops": [{"from": "A", "to": "A", "in which": "the guest moves 1.67 Å", "top, eV": 0.06}]}, "run_times": ["r²SCAN relaxation of the perfect supercell, in our DFT code (108 atoms): 93 s on 16 vCPUs (AMD EPYC).", "r²SCAN single points at the full cutoff, on the fine mesh with a search for lower electronic states, and on the coarse mesh, in our DFT code (108 atoms): 744 s on 16 vCPUs (AMD EPYC).", "single points in PBEsol, RPBE, optB86b-vdW, in our DFT code (108 atoms): 172 s on 8 vCPUs (AMD EPYC).", "relaxations of a reference crystal or molecule in each functional, in our DFT code, 4 runs (1 atoms): 5 to 12 s each on 8 vCPUs (AMD EPYC).", "a search for forms and paths with the learned potential PET-OMat-S 1.0, which only proposes structures (109 atoms): 407 s on 8 vCPUs (AMD EPYC).", "a stretch of the search for the lowest path, which is many r²SCAN relaxations and elastic bands, in our DFT code (109 atoms): 424 s on one H100.", "r²SCAN single points at the full cutoff, on the fine mesh with a search for lower electronic states, and on the coarse mesh, in our DFT code, 3 runs (109 atoms): 40 to 46 s each on one H100.", "single points in PBEsol, RPBE, optB86b-vdW, in our DFT code (109 atoms): 24 s on one H100."]}